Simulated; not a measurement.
{"formula": "Tl2PoCl6", "space_group": "P2_1/c", "property": "orbital make-up of the electronic states", "method": {"name": "r²SCAN+rVV10, with Löwdin's projections of the states", "program": "our DFT code", "known_error": "In our tests on 61 crystals, our DFT code and VASP agreed within 0.05 eV on a centre and 1 point on a share nine times in ten, but another choice of orbitals often changes a share by 10 to 60% of itself, and typically moves a centre by 0.1 eV, or by 0.3 for an early metal's d and 0.7 for a metal's p."}, "notes": ["Our DFT code projects the states on free atoms' orbitals, made orthogonal by Löwdin's method, and our own script averages over energy, so counts and shares are approximate.", "A shell's centre is the mean energy of the middle 80% of its filled states, over all its element's atoms, and its marks are the means around their 10% and 90% points. Its count includes its share of the bonds, so a formally empty shell has one too.", "Energies are from the valence-band top, and states are counted down to −17 eV. A shell may have gaps between its marks, so its centre is a mean and needn't be a level. Weight in a distant band can pull a mark far out, and the centre too.", "The shares of the highest filled and the lowest empty state are means over any states that are degenerate with them. Those within 0.3 eV can differ, since a flatter band nearby can outweigh that state.", "The rest of the states lies in shells that aren't named, such as most elements' outer s, or in no orbital, as between the atoms.", "These states are calculated without spin–orbit coupling, which would split Po 6p and Tl 6p.", "The remaining notes are on the crystal's structure and ground state.", "Nearly all the compounds of Po from which the hull is built are copies of like elements' compounds, so a missing competing phase is likelier than usual.", "Without spin–orbit coupling, the gap in r²SCAN+rVV10 of a compound of Pb, Bi or Po can be far wider than the real one, as it is in PbTe and Bi₂Te₃.", "With spin–orbit coupling a gap in r²SCAN+rVV10 is usually too narrow, so it needn't be nearer the real one than the gap without."], "structure": {"cell": {"a": 7.103, "b": 7.198, "c": 12.396, "beta": 124.4}, "sites": [["Tl", "4e", 0.2643, 0.0457, 0.7518], ["Po", "2a", 0, 0, 0], ["Cl", "4e", 0.1989, 0.0015, 0.2524], ["Cl", "4e", 0.2374, 0.7083, 0.0237], ["Cl", "4e", 0.3206, 0.2146, 0.0283]], "relaxed_in": "r²SCAN+rVV10", "starting_structure": "a guess, made by putting other elements into another crystal's structure, with its cell estimated from like compounds, by learned potentials and a fit to DFT's volumes"}, "values": {"filled_shells": {"Tl 6s": {"electrons_per_atom": 2.0, "centre_eV": -2.75, "lower_mark_eV": -4.1, "upper_mark_eV": -0.4}, "Tl 6p": {"electrons_per_atom": 0.7, "centre_eV": null, "lower_mark_eV": null, "upper_mark_eV": -1.2}, "Po 6p": {"electrons_per_atom": 2.4, "centre_eV": null, "lower_mark_eV": null, "upper_mark_eV": -3.6}, "Cl 3p": {"electrons_per_atom": 5.4, "centre_eV": -1.62, "lower_mark_eV": -3.9, "upper_mark_eV": -0.5}}, "shares_within_0.3_eV_of_the_valence_band_top_percent": {"Cl 3p": 81, "Tl 6s": 11, "the rest": 7}, "shares_within_0.3_eV_of_the_conduction_band_bottom_percent": {"Po 6p": 54, "Cl 3p": 32, "Tl 6p": 4, "the rest": 10}, "shares_of_the_highest_filled_state_percent": {"Cl 3p": 83, "Tl 6s": 8, "the rest": 9}, "shares_of_the_lowest_empty_state_percent": {"Po 6p": 54, "Cl 3p": 29, "Tl 6p": 6, "the rest": 11}}, "ground_state": {"method": "r²SCAN+rVV10", "program": "our DFT code", "energy_above_hull_meV_per_atom": 0, "magnetic_order": "none"}, "notes_on_the_results": {"notes": ["Part of Tl 6p lies far down, among the s bands, which pull its lower mark down to −14.7 eV, and can pull its centre too, which comes out at −4.71 eV, so neither is given as a value.", "Part of Po 6p lies far down, among the s bands, which pull its lower mark down to −14.1 eV, and can pull its centre too, which comes out at −5.20 eV, so neither is given as a value."]}, "run_times": {"this_property": ["Our DFT code, r²SCAN+rVV10 single point with density of states (18 atoms, 48 k-points, 384-point k-mesh for the density of states): 50 s on 16 vCPUs (Intel Xeon)."]}}